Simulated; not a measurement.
{"formula": "Ti2TaPt9", "space_group": "P4/mmm", "property": "magnetocrystalline anisotropy and orbital moments", "method": {"name": "r²SCAN with spin–orbit coupling, in the projected form, by second variation, summed by tetrahedra", "program": "dft", "known_error": "On 20 ferromagnetic metals in our tests, given their measured structures and orders, it had the measured easy direction for 16 and the anisotropy constant within a factor of two for 10, but another order can reverse its sign. r²SCAN has no unique form for spins that can tilt. On 60 random magnets with small cells, in the DFT code but with smearing, older PAW data and coarser k-meshes, the spin–orbit part in its multicollinear form, which we trust less, differed from the projected form's by a median of 21%, and had the other sign for 6. In the projected form, second variation came within 10% of self-consistent runs for 56 of the 58 of those that had both."}, "notes": ["With so heavy an element, second variation can be a third off a self-consistent result.", "The anisotropy is for 0 K, and includes the dipolar energy. We haven't tested the orbital moments against measurements."], "caution": "The crystal's structure or ground state is in some doubt; see the notes after the results.", "structure": {"cell": {"a": 3.941, "c": 11.807}, "sites": [["Ti", "2g", 0, 0, 0.3378], ["Ta", "1a", 0, 0, 0], ["Pt", "1c", 0.5, 0.5, 0], ["Pt", "2e", 0, 0.5, 0.5], ["Pt", "2h", 0.5, 0.5, 0.3333], ["Pt", "4i", 0, 0.5, 0.1668]], "relaxed_in": "r²SCAN", "starting_structure": "a calculated one from the Alexandria database"}, "values": {"anisotropy_constant_MJ_per_m3": -0.26, "anisotropy_energy_meV_per_magnetic_atom": -0.15, "easy_plane_at_right_angles_to": "c", "direction_is_clear_of_the_k_point_error": true, "orbital_moments_μB": {"spins along c": {"Ti": 0.006, "Ta": -0.013}, "spins along a": {"Ti": 0.012, "Ta": -0.023}}}, "ground_state": {"method": "r²SCAN", "program": "dft", "energy_above_hull_meV_per_atom": 54, "magnetic_order": "antiferromagnetic", "kind_of_order_is_decided_in_this_method": false}, "notes_on_the_results": {"notes": ["In the calculated order, spins are opposed in all of the Ti–Ti pairs at 3.83 Å and in all at 3.94 Å. The real crystal's pattern can be another.", "Spin–orbit coupling is added to the collinear state by second variation. In r²SCAN the spin moments within atomic spheres are Ti ±0.29, Ta ±0.06 μB.", "The spins lie in the plane at right angles to c. Along c they cost 0.148 meV per magnetic atom more, so K = −0.258 MJ/m³, to within about 0.059 from the k-points and how they are summed.", "In meV per magnetic atom, the energy along a less that along c is made of −0.080 from spin–orbit coupling in second variation with smearing, −0.068 from removing the smearing and +0.000 from the dipolar fields between the atoms (without a sample's shape). Half the change in each element's spin–orbit energy is Ti +0.007, Ta −0.027, Pt −0.051. That splits what two elements cause together equally between them, and would add up to the first part if second order were exact. The shares leave out what removing the smearing adds, so they are at best a rough guide to which element causes the anisotropy.", "Orbital moments are means over a site's atoms, projected on orthogonalised (Löwdin) atomic orbitals, in second variation, and positive where parallel to the atom's spin.", "The dipolar part is summed over the spin density of the run without spin–orbit coupling. It leaves out each atom's field on itself, taking an atom to be all the points that lie nearest to it.", "In its projected form, r²SCAN sees the spin density only along the direction that is being tested, so a tilt of the spins away from that direction has no exchange field.", "The finest k-mesh has 3,969 points. The directions' energies are summed on it by tetrahedra, which have no smearing but converge more slowly with the k-mesh. The density, the spin and orbital moments and the elements' shares have a Gaussian smearing of 0.1 eV. The PAW data and the cutoff, of 627 eV, are the defaults of the DFT code.", "The remaining notes are on the crystal's structure and ground state.", "The magnetic order is undecided, since the lowest states are too close to rank with confidence. DFT often gives a metal weak moments that the real one lacks, so this one's may not be real."]}, "run_times": {"this_property": ["r²SCAN single point (24 atoms, 147 k-points, spin-polarised): 2.8 min on 8 vCPUs (Intel Xeon).", "NumPy and SciPy, dipolar sum over the spin density: 34 s on 8 vCPUs (Intel Xeon).", "r²SCAN single point with force-theorem magnetic anisotropy, continued from the converged state, 2 runs (24 atoms, 147 k-points, spin-polarised): 26 min (1,176-point k-mesh for the non-self-consistent bands) and 45 min (3,969-point k-mesh for the non-self-consistent bands) on 8 vCPUs (Intel Xeon).", "Together these used 9.9 vCPU-hours."]}}